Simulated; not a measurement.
{"formula": "SrAuIn", "space_group": "P-6m2", "property": "Mössbauer parameters", "of": {"nucleus": "197Au"}, "method": {"name": "r²SCAN", "program": "dft", "known_error": "Those of linear gold(I) were 11 to 38% too small, and those of square-planar gold(III) up to 1.9 mm/s off, most of all where the measured one is near zero."}, "notes": ["Spin–orbit coupling is left out, which can move the gradients at and beside Au and In. In our tests it moved some heavy elements' by next to nothing, and Bi's in Bi₂Se₃ by over half.", "The line was fitted to shifts from −1.47 to +2.45 mm/s, so one outside that range may be further off."], "caution": "The crystal's structure or ground state is in some doubt; see the notes after the results.", "structure": {"cell": {"a": 4.831, "c": 4.105}, "sites": [["Sr", "1a", 0, 0, 0], ["Au", "1d", "1/3", "2/3", 0.5], ["In", "1f", "2/3", "1/3", 0.5]], "relaxed_in": "r²SCAN", "starting_structure": "a calculated one from the Alexandria database"}, "values": {"sites": {"Au": {"isomer_shift_mm_per_s": null, "quadrupole_splitting_mm_per_s": 3.84, "Vzz_1e21_V_per_m2": 36.2, "asymmetry": 0, "Vzz_axis": "along c"}}}, "ground_state": {"method": "r²SCAN", "program": "dft", "energy_above_hull_meV_per_atom": 34, "magnetic_order": "none"}, "notes_on_the_results": {"notes": ["The parameters are for atoms at rest. Velocities are for the γ ray of 77.3 keV. The splitting has the sign of eQVzz, for the ground level's tabulated quadrupole moment Q of +547 mb (Stone, IAEA, INDC(NDS)-0833, 2021).", "At Au the isomer shift comes out as +4.67 mm/s.", "By Löwdin's projections in the DFT code, Au's d orbitals hold 9.67 electrons, and dxy + dx²−y² − (dxz + dyz)/2 − dz² is −0.07, with z along the axis of Vzz. These counts move charge from anions to cations, so they compare only between sites with like neighbours, and to about 0.03 electron. A positive imbalance makes Vzz more positive, but uneven p orbitals, which aren't counted, often outweigh it.", "The isomer shift is against a source in Pt, from the density at the nucleus by a straight line that is fitted to the measured shifts of 12 sites. It misses those by nearly a fifth of their range, so the shift isn't given as a value.", "The remaining notes are on the crystal's structure and ground state.", "The crystal lies 34 meV per atom above another structure of this formula, one from the Materials Project in space group Pnma."]}, "run_times": {"this_property": ["r²SCAN single point with electric field gradients (3 atoms, 14,283 k-points): 3.5 min on 4 vCPUs (Intel Xeon).", "r²SCAN single point with electric field gradients on a coarser k-mesh as a check (3 atoms, 5,780 k-points): 20 s on 4 vCPUs (Intel Xeon).", "r²SCAN single point (3 atoms, 3,136 k-points): 12 s on 4 vCPUs (AMD EPYC).", "Together these used 16 vCPU-minutes."]}}